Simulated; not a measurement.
{"formula": "MgCd4S5", "space_group": "I-4", "property": "point defect", "of": {"defect": "interstitial Cd"}, "method": {"name": "HSE06 supercell at one k-point, with the atoms held where r²SCAN+rVV10 left them after a search in PBEsol, and corrected for its size", "program": "VASP 6.6.1, with our DFT code for the band gap and the permittivities, and pydefect 0.10.1 for the correction"}, "notes": ["Charges from +2 to 0 were calculated, in a supercell of 50 atoms whose images lie 10.9 Å apart. There, at one mean-value k-point, away from Γ, VASP relaxed seven defect structures with PBEsol, and then, with r²SCAN+rVV10, the best at each charge that the defect held. A relaxation stops, often at its first step in the second functional, once it is predicted to gain under 4 meV more in the first or 8 meV in the second, and that gain is counted. One that runs out of steps may have up to 50 meV left. The size correction (after Kumagai and Oba) uses a static permittivity of 8.2.", "Only its likeliest places were calculated, so a lower one may have been missed. Only the nearest neighbours are listed, so longer bonds may be left out.", "The remaining notes are on the crystal's structure and ground state.", "The gap in r²SCAN+rVV10 is typically 20 to 30% too narrow, by our tests."], "caution": "Some of these results are doubtful; see the notes after them.", "values": {"host_band_gap_eV": 2.58, "stable_charges": null, "transition_levels": [{"charges": "+2/+1", "above_valence_band_eV": null, "below_conduction_band_eV": null}, {"charges": "+1/0", "above_valence_band_eV": null, "below_conduction_band_eV": null}]}, "structure": {"cell": {"a": 9.181, "c": 5.81}, "sites": [["Mg", "2a", 0, 0, 0], ["Cd", "8g", 0.1005, 0.2981, 0.5008], ["S", "2c", 0, 0.5, 0.25], ["S", "8g", 0.0966, 0.8053, 0.7585]], "relaxed_in": "r²SCAN+rVV10", "starting_structure": "a calculated one, made by putting other elements into a structure from the Materials Project or the Crystallography Open Database and relaxing it with the learned potential PET-OMat"}, "ground_state": {"method": "r²SCAN+rVV10", "program": "our DFT code", "energy_above_hull_meV_per_atom": 14, "magnetic_order": "none"}, "notes_on_the_results": {"notes": ["VASP then ran HSE06 on four of the defect's structures and on the perfect cell, with the atoms held. Those are the states that were stable in r²SCAN or might become so, and the hybrid hasn't tested any other charge. The valence-band top is the perfect cell's highest level, moved by r²SCAN's step from its k-point to the true top, and the gap of 2.6 eV is HSE06's by our DFT code.", "As the Fermi level rises through the gap, the defect's charge seems to go from +2 to +1, then 0. (+2/+1) isn't settled: at a charge of +1, the study in r²SCAN, with self-interaction taken out, traps its electron, and the hybrid binds it less than that study does, and by under 0.6 eV if at all, on a structure from that study. Whatever that state's energy, the charges +2 and 0 cross 2.43 eV above the valence-band top and 0.15 eV below the conduction-band bottom. (+1/0) isn't settled: at a charge of +1, the study in r²SCAN, with self-interaction taken out, traps its electron, and the hybrid binds it less than that study does, and by under 0.6 eV if at all, on a structure from that study. The charge of 0 may not be stable at all, since the state at a charge of +1 may lie lower. No negative state was found to be stable in the gap.", "Counting from the valence-band top, the study from r²SCAN+rVV10's energies, in the same gap, has (+2/+1) at 2.15 eV; (+1/0) unsettled at 2.36 eV. That study's energy at a charge of +1 isn't plain r²SCAN's, whose self-interaction tends to spread a carrier. The trapped electron's energy is taken from its orbital, as calculated in the same structure without that carrier. Not all of that study's levels are settled.", "At a charge of +2, it has 4 S at 2.51 Å. At a charge of 0, it has 4 Cd at 2.76 Å and 6 S at 2.91 to 3.06 Å.", "With self-interaction taken out, the study in r²SCAN traps an electron 0.43 eV from the conduction-band bottom, at a charge of +1. Methods can differ by half an eV or more on such a carrier, even on one structure.", "No run was made at a negative charge, since the search stops where PBEsol shows no level of the defect's own for more electrons, so such a state isn't ruled out.", "These further numbers aren't settled. A state at a charge of +1 isn't counted, since a carrier is bound less than in r²SCAN with its self-interaction taken out. If it is counted, then by HSE06's own states, at +2, +1 and 0, (+2/+1) lies 0.18 eV below the conduction-band bottom, and (+1/0) lies 0.13 eV below the conduction-band bottom.", "HSE06 often makes so wide a gap too narrow, by a few tenths of an eV or, in the widest, by over 2 eV, so levels may lie further from one edge or both than is given, and one just inside the true gap may be missed."], "on_the_method": {"known_error": "This sort of defect wasn't checked systematically, but donors' levels deeper than 0.1 eV were 0.3 eV from measured ones on average, and anion vacancies' 0.5 eV."}}, "run_times": {"this_property": ["Our DFT code, r²SCAN single point, 2 runs (10 atoms): 8 s (45 k-points) and 16 s (160 k-points) on 4 vCPUs (AMD EPYC).", "Our DFT code, r²SCAN single point with band energies, 2 runs (10 atoms, 45 k-points): 8 s (bands at 3 k-points) and 15 s (bands at 42 k-points) on 4 vCPUs (AMD EPYC).", "Our DFT code, HSE06 single point (10 atoms, 45 k-points): 36 s on 16 vCPUs (AMD EPYC).", "Our DFT code, r²SCAN single point with band energies (10 atoms, 5×5×5 k-mesh, bands at 4 k-points): 12 s on 4 vCPUs (AMD EPYC).", "Our DFT code, r²SCAN DFPT Γ-point phonons, permittivity and Born charges with their ground state (10 atoms, 81 k-points, further k-points of its own for the field's response): 50 s on 16 vCPUs (AMD EPYC).", "pydefect, finite-size charge corrections, 13 runs: 2 to 4 s each on 4 vCPUs, summing to 31 s.", "Its runs, timed or not, include those on the perfect crystal, and the semilocal search for the defect's structures."]}}